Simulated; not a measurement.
{"title": "Cl₂ breaking the last Si–Si back bond of (*Si)SiCl₃, on Si₀.₅Ge₀.₅(100)-(2×1), with one Cl on each dimer atom (after 2 Cl₂)", "sort": "cleavage of the last back bond", "process": "chemical etching, by neutral molecules or atoms in a vacuum, with no ions, light or solvent", "equation": "(*Si)SiCl₃ + Cl₂(g) → *SiCl + SiCl₄(g)", "notation": "A star marks an atom that is bound to the rest of the solid, a dot a dangling bond, and (g) one molecule or atom in the gas.", "surface": "Si₀.₅Ge₀.₅(100)-(2×1), with one Cl on each dimer atom. The surface had already been through (*Ge)(*GeCl)(*Si)SiCl + Cl₂(g) → (*Ge)(*Si)SiCl₂ + *GeCl₂. Then came (*Ge)(*Si)SiCl₂ + Cl₂(g) → (*Si)SiCl₃ + *GeCl. Each earlier step gave the lowest such product that a search found, whatever its barrier.", "molecules": ["Cl₂, chlorine"], "series": [{"series": "A molecule breaks one of a surface atom's bonds (the proton's relay: none; the surface: Si₀.₅Ge₀.₅(100)-(2×1), with one Cl on each dimer atom; the site: 1; the bond: to *Si (a back bond); the atom's end groups: Cl₃; the atom's bonds to the solid: 1; the earlier steps: 2 × Cl₂)", "what_changes": "the etchant", "here": "Cl₂"}, {"series": "A molecule breaks one of a surface atom's bonds (the etchant: Cl₂; the proton's relay: none; the atom's end groups: Cl₃; the atom's bonds to the solid: 1; the earlier steps: 2 × Cl₂; the kind of bond: one to the solid)", "what_changes": "the surface and its site", "here": "Si₀.₅Ge₀.₅(100)-(2×1), with one Cl on each dimer atom; site 1; (*Si)SiCl₃; bond to *Si (a back bond)"}, {"series": "A molecule breaks one of a surface atom's bonds (the etchant: Cl₂; the proton's relay: none; the surface: Si₀.₅Ge₀.₅(100)-(2×1), with one Cl on each dimer atom; the site: 1; the atom's end groups at first: Cl; the kind of bond: one to the solid; the earlier steps' gas: Cl₂)", "what_changes": "the number of earlier steps on that atom, and where an atom has unlike bonds the one that breaks", "here": "2, (*Si)SiCl₃, bond to *Si (a back bond)"}, {"series": "A molecule breaks one of a surface atom's bonds (the etchant: X₂; the proton's relay: none; the surface: Si₀.₅Ge₀.₅(100)-(2×1), with one X on each dimer atom; the site: atom 49, (*Si)SiX₃; the bond: to *Si (a back bond); the atom's end groups: X₃; the atom's bonds to the solid: 1; the earlier steps: 2 × X₂)", "what_changes": "the halogen X", "here": "Cl"}], "method": {"slab": "The slab was cut from the bulk crystal, with 7 atomic layers and an H-capped back. The lowest 2 layers and their H are held. For this record DFT relaxed all but the 32 held atoms of the slab's 84 (Ge₂₈Si₂₈H₁₆Cl₁₂), in a periodic cell of 11.07 by 11.07 Å at 90° (1.22 nm²) that is 25 Å high.", "dft": "Plane-wave PAW DFT, with a cutoff of 510 eV (around which the plane waves fade out), a 2×2 mesh of k-points shifted from Γ by 0.5 and 0.5 of a step, Gaussian smearing of 0.01 eV and a dipole correction. Each gas is one molecule in a box, at the same cutoff. Structures were converged on r²SCAN+rVV10's own forces, to 0.03 eV/Å unless a doubt says otherwise, by our optimiser, in which a learned potential only chooses the next point. Each energy is then a single point with a search for lower electronic states, magnetic ones included. The values in HSE06-D3(BJ), rev-vdW-DF2, RPBE and ωB97M-V are such single points on r²SCAN+rVV10's structures, and not those methods' own minima or saddles. RPBE has no dispersion term, so can put a state that dispersion binds, as it does a large adsorbed molecule, far too high.", "search": "Paths were searched with the potential PET-MAD (PET-MAD-S 1.6, learned from r²SCAN without spin), with D3(BJ) added. From 1 choice of reacting atoms it relaxed 80 poses with the bonds half made, tried to climb from 16 of them to saddles, and drove the bonds from 26 other starts, and found 0 paths. A path, or another reaction altogether, may exist. Beside those counts, a second search from 35 new starts, with another learned potential, offered DFT no further path. Paths that begin after some other reaction were refused. That was so for 12 of the first search's tries, so another reaction may come first. The lowest product was also sought by a second search, from new starts. A further try sought open lines along which to lead the etchant to the bond, but none looked promising in PET-MAD, so DFT followed none.", "zero_point_terms": "They are harmonic, from the vibrations of 12 atoms at and around the reacting bonds, with all the others held.", "warnings": "The optimiser's points go through the program's interface for dynamics, which can warn of a trajectory's energy whenever the search jumps to an unrelated structure. A real change of electronic state at a given structure shows against its single point, and is then listed as a doubt."}, "known_errors": ["Where 17 saddles from the same search were set against experiments, mostly for small molecules on silicon and metals, r²SCAN+rVV10's energy from the gas was off by 0.38 eV on average (70% of their mean size), and too low in 16. Against seven measured activation energies of eliminations from silanes, halodisilanes and germanes in the gas, r²SCAN+rVV10 with zero-point terms was off by 0.18 eV on average (8%), and missed our mark on the changes between like reactions (0.28 eV off, or about 100% of their mean size). On those molecules ωB97M-V (7%) and CCSD(T) (5%) met our marks. The highest step of one atom's removal didn't predict the measured activation energies of eight whole etches of Si and SiO₂, and missed our mark. Three of those, all by halogens or their atoms, had a stage for which no path to a stable product was found, and the other five were off by 0.8 eV on average (about 80%).", "In a random 44 steps with a whole barrier, a harder search from another seed moved that by a mean 0.04 eV (3%), and lowered no highest saddle by over 0.05 eV, but in two it found only a barrier 0.3 or 0.5 eV (5 or 48%) higher. Of eight with a partial or stray path, it lowered one by 1.05 eV (75% of those barriers' mean). Of 11 with no barrier, it gave a saddle in one. ", "Energies are electronic ones, extrapolated to no smearing, with no zero-point, thermal or entropy terms and no spin–orbit coupling. They hold for this slab and coverage, and the slab's size wasn't varied for this case.", "A surface that earlier steps prepared may not be in its lowest form. ", "The earlier steps leave the group in a pit, where its neighbours' new atoms can press on it, and its leaving relieves that strain. "], "doubts": ["In this step both of the molecule's halves form new bonds. A step in which one atom is taken and the rest escapes as a radical wasn't searched, and may be easier.", "The alloy is one random arrangement, with each layer half Ge and every dimer Si–Ge, whereas Ge gathers at a real face.", "Some of these results are doubtful; see the notes after them."], "reacting_bonds": {"mechanism_searched": "The reacting Si atom gains Cl, and the Si atom from which it parts gains Cl.", "where_the_product's_search_began": "directly", "bonds_to_form": ["Si49–Cl85", "Si42–Cl86"], "bonds_to_break": ["Cl85–Cl86", "Si49–Si42"]}, "outcome": "No path for this step was found, so the barrier is unknown. The search ended thus: “The search with the potential found no path.” The product is the lowest that a separate search with the potential found, relaxed by DFT.", "values": [{"quantity": "barrier", "definition": "No path was found.", "eV": null}, {"quantity": "reaction energy", "definition": "The energy of the products apart less that of the reactants apart. It's negative where the step releases energy.", "eV": {"r²SCAN+rVV10": -4.55, "HSE06-D3(BJ)": -4.26, "rev-vdW-DF2": -4.17, "RPBE": -5.31, "ωB97M-V": -4.35}, "agreement": "The slab's 4 methods with dispersion agree on the sign, and span 0.38 eV, or 8% of r²SCAN+rVV10's value. RPBE, without dispersion, has the same sign as r²SCAN+rVV10.", "zero_point_term_to_add_eV": {"r²SCAN+rVV10": 0.04}}], "states": {"about": "All of these are r²SCAN+rVV10's, unless a key names another method. An atom's number is its place in the cell, and a bonded neighbour is any atom within about 1.3 times the sum of the covalent radii, which at a saddle can be a mere contact. Bader's charges are left out where their basins were doubtful, and on a slab with covalent bonds between like atoms, where their signs can mislead. Löwdin's are on another scale, and are too positive by the electrons that their orbitals miss, as their mean shows. A slab's gap and edges are those of the whole thin slab at its k-points, surface states and underside included, so they aren't the material's own. Those points omit Γ, so they can overstate even the slab's gap, and serve only to compare states. Where a molecule has no bound empty level, its LUMO is a state of its box. The dipole is the whole cell's, and is positive where its positive end is on top.", "in_order": [{"state": "the surface before the step", "is": "a minimum", "lengths_Å": {"Si49–Si42": 2.48}, "bonded_neighbours_Å": {"Si42": "Si37 2.42, Si34 2.45, Si49 2.48, Ge50 2.43", "Si49": "Cl83 2.07, Cl73 2.08, Cl81 2.08, Cl82 2.72, Si42 2.48"}, "loewdin_charges_e": {"Si42": 0.05, "Si49": 0.87, "mean of all atoms": 0.04}, "gap_eV": {"r²SCAN+rVV10": 1.6, "HSE06-D3(BJ)": 2.03}, "band_edges_from_the_vacuum_eV": {"r²SCAN+rVV10": {"highest_filled": -6.46, "lowest_empty": -4.86}, "HSE06-D3(BJ)": {"highest_filled": -6.74, "lowest_empty": -4.72}}, "dipole_e_Å": -1.01}, {"state": "the arriving gas", "is": "a molecule of Cl₂", "lengths_Å": {"Cl85–Cl86": 1.99}, "bonded_neighbours_Å": {"Cl85": "Cl86 1.99", "Cl86": "Cl85 1.99"}, "loewdin_charges_e": {"Cl85": 0.05, "Cl86": 0.05, "mean of all atoms": 0.05}, "homo_lumo_gap_eV": {"r²SCAN+rVV10": 3.47, "HSE06-D3(BJ)": 4.75}}, {"state": "the surface after the step", "is": "a minimum", "lengths_Å": {"Si42–Cl86": 2.05}, "bonded_neighbours_Å": {"Si42": "Cl86 2.05, Si37 2.33, Si34 2.35, Ge50 2.38", "Cl86": "Si42 2.05"}, "loewdin_charges_e": {"Si42": 0.35, "Cl86": -0.17, "mean of all atoms": 0.04}, "gap_eV": {"r²SCAN+rVV10": 1.62, "HSE06-D3(BJ)": 2.04}, "band_edges_from_the_vacuum_eV": {"r²SCAN+rVV10": {"highest_filled": -6.42, "lowest_empty": -4.8}, "HSE06-D3(BJ)": {"highest_filled": -6.71, "lowest_empty": -4.67}}, "dipole_e_Å": -0.98}, {"state": "the leaving gas", "is": "a molecule of SiCl₄", "lengths_Å": {"Si49–Cl85": 2.02}, "bonded_neighbours_Å": {"Si49": "Cl73 2.02, Cl85 2.02, Cl83 2.02, Cl81 2.02", "Cl85": "Si49 2.02"}, "loewdin_charges_e": {"Si49": 1.19, "Cl85": -0.2, "mean of all atoms": 0.08}, "homo_lumo_gap_eV": {"r²SCAN+rVV10": 7.08, "HSE06-D3(BJ)": 7.89}}]}, "structures": {"about": "Positions in Å of the reacting groups and the atoms that hold them, with the vacuum along +z. The minima and saddles are r²SCAN+rVV10's. The slab is periodic in its plane, so two bonded atoms may be printed a cell apart.", "the surface before the step": "Si34 5.60 8.24 12.79; Si37 8.22 5.58 12.57; Si42 7.03 6.87 14.24; Si49 6.33 6.32 16.55; Ge50 9.05 7.88 15.13; Cl73 5.90 8.35 16.74; Cl81 8.16 5.86 17.43; Cl82 6.33 3.66 15.99; Cl83 5.10 5.63 18.07", "the surface after the step": "Si34 5.56 8.31 12.54; Si37 8.33 5.55 12.31; Si42 7.14 7.00 13.68; Ge50 8.88 7.85 15.06; Cl82 7.11 3.46 17.03; Cl86 6.28 5.74 15.06"}, "notes_on_the_results": {"doubts": ["The layer is crowded, with a Cl of the reacting atom 3.10 Å from another atom's, and the energies include that strain or its relief."]}, "run_times": ["search for the lowest product with the learned potential PET-MAD and D3(BJ), 3 runs (82 to 86 atoms): 133 to 223 s each on 16 vCPUs (AMD EPYC).", "r²SCAN+rVV10 relaxation, with the learned potential PET-MAD choosing the steps, 17 runs (80 to 86 atoms): 36 to 335 s each on 16 vCPUs (AMD EPYC, Intel Xeon).", "r²SCAN+rVV10 single point, with a search for lower electronic states, 23 runs (80 to 86 atoms): 65 to 1,125 s each on 16 vCPUs (AMD EPYC, AMD EPYC 9755, Intel Xeon).", "r²SCAN+rVV10 relaxation of a molecule in the DFT code, with the learned potential PET-MAD choosing the steps, 3 runs (2 to 5 atoms): 10 to 28 s each on 8 vCPUs (AMD EPYC).", "r²SCAN+rVV10 single point of a molecule in the DFT code, with a search for lower electronic states, 3 runs (2 to 5 atoms): 13 to 28 s each on 8 vCPUs (AMD EPYC).", "relaxations with the learned potential PET-MAD and D3(BJ) (84 atoms): 131 s on 8 vCPUs (AMD EPYC).", "search for the step's paths with the learned potential PET-MAD and D3(BJ), 2 runs (86 atoms): 1,769 to 3,182 s each on 16 vCPUs (AMD EPYC).", "starts for a second search with the learned potential PET-MAD and D3(BJ), 2 runs (86 atoms): 252 to 299 s each on 8 vCPUs (AMD EPYC).", "searches for saddles and their ends with a learned potential, and not DFT, 2 runs (86 atoms): 26 to 242 s each on one shared H100.", "first guesses at the step's saddles with the learned potential PET-MAD and D3(BJ) (86 atoms): 214 s on 16 vCPUs (Intel Xeon).", "relaxations with a learned potential, and not DFT (81 atoms): 22 s on one shared H100.", "checks of the proposed structures with the learned potential PET-MAD and D3(BJ) (86 atoms): 41 s on 8 vCPUs (AMD EPYC).", "rev-vdW-DF2 single point of a molecule in the DFT code, with a search for lower electronic states, 2 runs (2 to 5 atoms): 9 to 12 s each on 8 vCPUs (AMD EPYC).", "RPBE single point of a molecule in the DFT code, with a search for lower electronic states, 2 runs (2 to 5 atoms): 5 to 7 s each on 8 vCPUs (AMD EPYC).", "HSE06-D3(BJ) single point of a molecule in the DFT code, with a search for lower electronic states, 2 runs (2 to 5 atoms): 9 to 13 s each on 8 vCPUs (AMD EPYC).", "ωB97M-V single point of a molecule in the DFT code, with a search for lower electronic states, 2 runs (2 to 5 atoms): 19 to 57 s each on 8 vCPUs (AMD EPYC).", "rev-vdW-DF2 single point, with a search for lower electronic states, 3 runs (81 to 84 atoms): 50 to 109 s each on 16 vCPUs (AMD EPYC, Intel Xeon).", "RPBE single point, with a search for lower electronic states, 3 runs (81 to 84 atoms): 42 to 48 s each on 16 vCPUs (AMD EPYC).", "HSE06-D3(BJ) single point, with a search for lower electronic states, 3 runs (81 to 84 atoms): 17 to 19 s each on one H200.", "ωB97M-V single point, with a search for lower electronic states, 2 runs (81 to 84 atoms): 38 to 39 s each on one H200.", "r²SCAN+rVV10 force constants by finite differences in the DFT code, 6 runs (81 to 86 atoms): 830 to 6,665 s each on 16 vCPUs (AMD EPYC 9755).", "r²SCAN+rVV10 force constants by finite differences in the DFT code, 2 runs (2 to 5 atoms): 23 to 55 s each on 8 vCPUs (AMD EPYC).", "single points on a second search's paths with the learned potential PET-MAD and D3(BJ) (86 atoms): 85 s on 4 vCPUs (Intel Xeon).", "r²SCAN+rVV10 search for saddles and their ends in the DFT code, with the learned potential PET-MAD choosing the steps, 2 runs (86 atoms): 7,650 to 12,989 s each on 16 vCPUs (AMD EPYC, Intel Xeon).", "rev-vdW-DF2 single points on 3 structures in the DFT code, with a search for lower electronic states (86 atoms): 660 s on 16 vCPUs (Intel Xeon).", "RPBE single points on 3 structures in the DFT code, with a search for lower electronic states (86 atoms): 467 s on 16 vCPUs (Intel Xeon).", "HSE06-D3(BJ) single points on 3 structures in the DFT code, with a search for lower electronic states (86 atoms): 2,363 s on 16 vCPUs (AMD EPYC).", "search for open lines to the bond with the learned potential PET-MAD and D3(BJ) (86 atoms): 492 s on 16 vCPUs (AMD EPYC)."]}